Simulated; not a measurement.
{"formula": "AgCdInSe3", "space_group": "Cm", "property": "self-trapping of a carrier as a small polaron", "of": {"carrier": "hole"}, "method": {"name": "r²SCAN+rVV10 supercell at one k-point, searched from several distortions in PBEsol, with the carrier's self-interaction avoided by taking its energy from an orbital of the distorted, neutral cell and its forces from a run with a twentieth of it", "program": "VASP 6.6.1, with our DFT code for the permittivities", "known_error": "In 34 cases in oxides and halides, of which only three were free holes, it agreed with measurement on whether a carrier traps itself."}, "notes": ["A starting distortion around a single atom was calculated for Se and Ag, and for no other element.", "Only a few of the crystal's bonds and sites were distorted, so a trap elsewhere isn't ruled out.", "The remaining notes are on the crystal's structure and ground state.", "r²SCAN+rVV10 puts Cu's and Ag's filled d levels too high, so such a compound's gap is typically 0.6 to 1.1 eV too narrow, and can close."], "values": {"trapping_energy_eV": 0.0}, "structure": {"cell": {"a": 14.222, "b": 4.262, "c": 6.125, "beta": 115.62}, "sites": [["Ag", "2a", 0, 0, 0], ["Cd", "2a", 0.3344, 0, 0.3319], ["In", "2a", 0.6626, 0, 0.6458], ["Se", "2a", 0.1652, 0, 0.9042], ["Se", "2a", 0.4988, 0, 0.2459], ["Se", "2a", 0.831, 0, 0.5826]], "relaxed_in": "r²SCAN+rVV10", "starting_structure": "a calculated one, made by putting other elements into a structure from the Materials Project or the Crystallography Open Database and relaxing it with the learned potential PET-OMat"}, "ground_state": {"method": "r²SCAN+rVV10", "program": "our DFT code", "energy_above_hull_meV_per_atom": 14, "magnetic_order": "none"}, "notes_on_the_results": {"notes": ["The supercell has 48 atoms, and its images lie 10.5 Å apart. In that cell, at one mean-value k-point, away from Γ, VASP relaxed six starting distortions with PBEsol, in which none bound the hole, and then the likeliest of them with r²SCAN+rVV10. In r²SCAN+rVV10, at that k-point, the undistorted cell's highest filled orbital is 54% on Se and 41% on Ag, counting only what lies within spheres about the atoms.", "No self-trapped hole was found. From the likeliest starting structure it spread too far to count as localised in both functionals, even when the forces that it exerts on the atoms were artificially increased. So the trapping energy is given as 0. A large polaron, wider than the cell, isn't ruled out."]}, "run_times": {"this_property": ["Our DFT code, r²SCAN single point, 2 runs (6 atoms): 9 s (60 k-points) and 12 s (243 k-points) on 4 vCPUs.", "Our DFT code, r²SCAN single point with band energies, 3 runs (6 atoms, 135 k-points): from 10 s (bands at 5 k-points) to 32 s (bands at 205 k-points) on 4 vCPUs, summing to 61 s.", "Our DFT code, r²SCAN DFPT permittivity and Born charges with their ground state (6 atoms, 48 k-points): 3.6 min on 4 vCPUs (AMD EPYC).", "Our DFT code, r²SCAN DFPT Γ-point phonons with their ground state (6 atoms, 48 k-points): 4.3 min on 16 vCPUs (AMD EPYC).", "pydefect, finite-size charge corrections, 2 runs: 3 s each on 4 vCPUs (AMD EPYC)."]}}